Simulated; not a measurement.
{"subject": "A step of wet etching: the Ti–O bond of Ti(OH)₃–OSi(OH)₃, attacked in water by H₂O₂, keeping its O–O bond, with 3 further water molecules", "context": "The cluster is a free molecule that stands for one site of a silicate of Ti, with no lattice to hold it. A metal starts with at most four neighbours here, fewer than it has in many solids, and so may react far more easily than its film. Its levels include its uptake of water, which is taken to be fast, so they aren't like for like with a nonmetal's. It can take up only the case's own few waters, which it shares with any second metal, so it may still have too few. The etchant is met in peroxide baths. Clusters and etchants are crossed systematically, so this needn't be a workable etch, and one step's rate isn't a film's etch rate.", "cluster_smiles": "O[Si](O)(O)[O:2][Ti:1]([OH])([OH])[OH]", "etchant_smiles": "[OH:3]O", "numbered_atoms": "1 is the centre, 2 leaves it, and 3 or an atom like it attacks. Protons on N, O, S and halogens are free to move, so the names are of the starting forms.", "total_charge": 0, "method": {"search": "A learned potential (OrbMol-v2), with a correction for the solvent that we fitted to DFT, searched at random for the complexes, intermediates and saddles, with protons passing directly or by way of the other molecules. It kept only paths on which the named etchant breaks the named bond, though a water may bind the centre too, and which leave the cluster's other bonds whole. So an attack by another of the molecules, on another bond or on a capping group may be faster. It also left out structures with a further bridge to a metal, which can be much lower. Most of that search ran on a quicker network that we taught to copy the potential, which then refined the lowest. A second search tried more of the waters on each metal, and other ways of sharing them and their protons, at the minima and saddles of the likelier paths, and a third did so again at those that then seemed to decide the barrier. DFT converged those that seemed clearly lower, and ωB97M-V chose among them. B3LYP-D4 binds each of a metal's ligands about 10 kJ/mol more weakly than ωB97M-V. That, and its liking for H₃O⁺, were then allowed for in choosing those forms, the paths and the side wells. All structures are closed shells, so no path by way of radicals, or of the solid's own electrons and holes, was searched.", "structures_and_vibrations": "B3LYP-D4 in PySCF, in a C-PCM continuum of water with SMD's radii (but at least 2 Å for metals), then converged the lowest candidates, followed each saddle downhill to both its ends by relaxations in short steps, and gave the vibrations, by differences of its forces. Its basis is def2-SVP on H to F, and def2-TZVP on heavier atoms without the main groups' f functions, with diffuse functions on N, chalcogens and halogens. Every structure, vibration and energy here is from DFT or beyond. ", "energies": "Final energies are single points by PySCF, in the def2-TZVPD basis with density fitting, in SMD's continuum of water at 25 °C, with SMD18's radii for Br and I and at least 2 Å for each metal. Elements past Kr have def2's scalar-relativistic core potentials, and there is no other relativity, no spin–orbit coupling and no counterpoise correction. The second continuum is C-PCM, with 1.2 times the van der Waals radii (1.32 Å for H, and at least 2.4 Å for metals) and no surface tensions. The values in a vacuum are on the same structures. There most ions with two or more negative charges don't bind their last electrons, which only the basis holds in. CCSD(T) is a composite estimate of its basis limit in a vacuum, with ωB97M-V's solvation energy added: Hartree–Fock in quadruple zeta, MP2's correlation extrapolated from triple and quadruple zeta (both by PySCF), and Psi4's DLPNO-CCSD(T) less its local MP2 in triple zeta, with its normal cut-offs, but for a tight one on pairs and looser ones on triples. The bases are jun-cc-pV(n+d)Z for H, B to F and Al to Cl, cc-pwCVnZ for the d block, and aug-cc-pwCVnZ less its highest diffuse shell for the heavier p block, with core potentials from Cu on. The d block's outer cores and the heavier p block's d shells are correlated, and other cores are frozen. On 14 small reactions of ours, the local approximation was 0.014 eV (0.6% of their mean size) from canonical CCSD(T) on average, and at most 0.04 eV (3%), and bound every complex a little too weakly.", "charges_and_bond_orders": "Charges, Wiberg's bond orders (both in intrinsic atomic orbitals) and frontier levels are ωB97M-V's in SMD. Atoms are numbered by their lines in that point's own structure, and angles are in degrees.", "free_energies": "A free energy adds to each method's energy the zero-point and thermal terms of a rigid rotor and harmonic oscillator, with Grimme's free-rotor entropy for soft modes, at 1 mol/L. Each state is the lowest arrangement that was found for it, with no symmetry number or entropy of conformers, so values are for one bond. Changes of conformer and of hydrogen bonds, the moves of protons away from an intermediate's centre or within the reactants' and products' complexes, and a metal's uptake of water are all taken to be fast.", "barriers_and_rates": "The barrier is the largest rise in free energy along the path, from the separate reactants, their complex, or any intermediate that is reached before that rise's top. B3LYP-D4, with estimated thermal terms, judges which minima off the path are so reached. But where such a minimum seemed deep enough to raise the barrier, and its way in lay within about 30 kJ/mol of that top, ωB97M-V at 25 °C settles it for all methods. Every method's barrier is along the path that is lowest by ωB97M-V, which needn't be its own lowest. Rates are Eyring's, with no tunnelling or recrossing. The continuum is that of pure water at 25 °C at every temperature, which is a rough stand-in for a hot or concentrated bath, and its own entropy is counted in the energy. Bringing molecules together costs a gas's entropy here, so a barrier from the separate reactants probably grows too fast with temperature, by roughly 15 kJ/mol in 100 K, and these rates give no reliable activation energy."}, "known_errors": "These calculations missed their check against measurements, in every method. On 31 measured rates of molecules in water, ωB97M-V's barriers are 13 kJ/mol (17%) off on average, which is over a hundredfold in rate. It orders 49 of 53 clearly different pairs of molecules' rates rightly, but its differences are about as far off as the measured ones are large. Against 19 etch rates of Si, Ge and their compounds, each taken as one site's barrier, it's 27 kJ/mol (30%) off, and orders only 16 of 21 clear pairs rightly, so it doesn't predict selectivities. Its 22 activation energies are 30 kJ/mol (51%) too low on average. No molecule tested an oxidation, fluoride's attack on Si, or any bond of Si or Ge but Si–O, and nothing tested HfO₂, ZrO₂, a low-k film or any III–V compound but AlN. For metals, ωB97M-V's barriers are 15 kJ/mol (29%) too low on average for eight exchanges on dissolved Al and Ga. Against nine etch rates of metals' oxides they are 44 (54%) too low, and order only 8 of 14 clear pairs rightly. In our own tests, three new searches in place of the one, with an earlier and less thorough way of following them up, moved 102 barriers by 4 kJ/mol (6%) on average, 13 of them by over 10, and by at most 26. Converging and vibrating the structures again in a triple-zeta basis on every atom moved 21 smaller cases' barriers by 1.2 kJ/mol (1.4%) on average, and by at most 4. The forces leave out the grid's response. Adding it, on a finer grid, moved 34 structures' free energies by 0.3 kJ/mol on average (0.4% of a typical barrier), and by at most 3.", "separate_reactants": {"about": "The zero of every level is the cluster alone at 1 mol/L, and the etchant together with its waters at 1 mol/L, each in the continuum. Its metal has taken up no more water there, so the other levels include any that it then binds.", "cluster": {"centre": "Ti6", "centre's_charge": 1.55, "centre's_neighbours": [{"atoms": "Ti6–O5", "group": "O(Si), which leaves", "length_ang": 1.827, "bond_order": 0.88, "charge": -0.91, "hydrogen_bonds_accepted": 0}, {"atoms": "Ti6–O7", "group": "OH", "length_ang": 1.817, "bond_order": 0.98, "charge": -0.79, "hydrogen_bonds_accepted": 0, "angle_from_the_leaving_atom": 112}, {"atoms": "Ti6–O8", "group": "OH", "length_ang": 1.827, "bond_order": 0.93, "charge": -0.79, "hydrogen_bonds_accepted": 1, "angle_from_the_leaving_atom": 101}, {"atoms": "Ti6–O9", "group": "OH", "length_ang": 1.805, "bond_order": 1.03, "charge": -0.77, "hydrogen_bonds_accepted": 0, "angle_from_the_leaving_atom": 113}], "highest_filled_eV": -11.263, "lowest_empty_eV": 0.496}, "etchant_with_its_waters": {"molecules": "H₂O₂ + 3 H₂O", "highest_filled_eV": -10.452}}, "mechanism": "binding first: the metal takes a new group, beside its waters or in place of one, and the bond breaks afterwards", "lowest_path_found": [{"point": "the reactants' complex", "molecules": "SiTiH₆O₇ + H₂O₂ + 3 H₂O", "free_energy_at_25_C_kJ_per_mol": {"ωB97M-V": 8.1, "PBE0-D3(BJ)": 0.4, "r²SCAN-D4": -2.3, "LC-ωPBE-D3(BJ)": 10.4, "ωB97M-V in C-PCM": 6.6}, "energy_without_thermal_terms_by_ωB97M-V_kJ_per_mol": -62.9, "centre": "Ti6", "centre's_charge": 1.54, "centre's_neighbours": [{"atoms": "Ti6–O5", "group": "O(Si), which leaves", "length_ang": 1.824, "bond_order": 0.89, "charge": -0.91, "hydrogen_bonds_accepted": 0}, {"atoms": "Ti6–O7", "group": "OH", "length_ang": 1.833, "bond_order": 0.92, "charge": -0.79, "hydrogen_bonds_accepted": 1, "angle_from_the_leaving_atom": 109}, {"atoms": "Ti6–O8", "group": "OH", "length_ang": 1.813, "bond_order": 1.0, "charge": -0.77, "hydrogen_bonds_accepted": 0, "angle_from_the_leaving_atom": 109}, {"atoms": "Ti6–O9", "group": "OH", "length_ang": 1.806, "bond_order": 1.0, "charge": -0.77, "hydrogen_bonds_accepted": 1, "angle_from_the_leaving_atom": 107}]}, {"point": "saddle 1", "what": "Between the two ends of its descents, Ti6–O10 forms.", "unstable_mode_per_cm": "57i", "that_mode_mostly_changes": ["Ti6–O10"], "free_energy_at_25_C_kJ_per_mol": {"ωB97M-V": 13.7, "PBE0-D3(BJ)": 9.0, "r²SCAN-D4": 2.9, "LC-ωPBE-D3(BJ)": 17.4, "ωB97M-V in C-PCM": 7.5}, "energy_without_thermal_terms_by_ωB97M-V_kJ_per_mol": -60.7, "centre": "Ti6", "centre's_charge": 1.54, "centre's_neighbours": [{"atoms": "Ti6–O5", "group": "O(Si), which leaves", "length_ang": 1.813, "bond_order": 0.92, "charge": -0.89, "hydrogen_bonds_accepted": 0}, {"atoms": "Ti6–O7", "group": "OH", "length_ang": 1.863, "bond_order": 0.8, "charge": -0.79, "hydrogen_bonds_accepted": 2, "angle_from_the_leaving_atom": 108}, {"atoms": "Ti6–O8", "group": "OH", "length_ang": 1.821, "bond_order": 0.97, "charge": -0.79, "hydrogen_bonds_accepted": 0, "angle_from_the_leaving_atom": 116}, {"atoms": "Ti6–O9", "group": "OH", "length_ang": 1.803, "bond_order": 1.05, "charge": -0.75, "hydrogen_bonds_accepted": 0, "angle_from_the_leaving_atom": 109}, {"atoms": "Ti6–O10", "group": "OH(O)", "length_ang": 2.851, "bond_order": 0.07, "charge": -0.42, "hydrogen_bonds_accepted": 0, "angle_from_the_leaving_atom": 78}]}, {"point": "intermediate 1", "what": "an intermediate with the bond whole, and a new group other than water on the metal", "molecules": "SiTiH₈O₉ + 3 H₂O", "free_energy_at_25_C_kJ_per_mol": {"ωB97M-V": 2.3, "PBE0-D3(BJ)": 3.1, "r²SCAN-D4": -6.8, "LC-ωPBE-D3(BJ)": 8.5, "ωB97M-V in C-PCM": -4.7}, "energy_without_thermal_terms_by_ωB97M-V_kJ_per_mol": -70.5, "centre": "Ti6", "centre's_charge": 1.53, "centre's_neighbours": [{"atoms": "Ti6–O5", "group": "O(Si), which leaves", "length_ang": 1.811, "bond_order": 0.94, "charge": -0.88, "hydrogen_bonds_accepted": 0}, {"atoms": "Ti6–O7", "group": "OH", "length_ang": 1.88, "bond_order": 0.76, "charge": -0.8, "hydrogen_bonds_accepted": 2, "angle_from_the_leaving_atom": 117}, {"atoms": "Ti6–O8", "group": "OH", "length_ang": 1.83, "bond_order": 0.95, "charge": -0.79, "hydrogen_bonds_accepted": 0, "angle_from_the_leaving_atom": 119}, {"atoms": "Ti6–O9", "group": "OH", "length_ang": 1.838, "bond_order": 0.93, "charge": -0.76, "hydrogen_bonds_accepted": 1, "angle_from_the_leaving_atom": 99}, {"atoms": "Ti6–O10", "group": "OH(O)", "length_ang": 2.33, "bond_order": 0.21, "charge": -0.39, "hydrogen_bonds_accepted": 0, "angle_from_the_leaving_atom": 80}]}, {"point": "saddle 2", "what": "Between the two ends of its descents, H22 moves from O11 to O12.", "unstable_mode_per_cm": "100i", "that_mode_mostly_changes": ["O11–H22", "O12–H22"], "free_energy_at_25_C_kJ_per_mol": {"ωB97M-V": 26.7, "PBE0-D3(BJ)": 21.1, "r²SCAN-D4": 4.5, "LC-ωPBE-D3(BJ)": 30.5, "ωB97M-V in C-PCM": 22.3}, "energy_without_thermal_terms_by_ωB97M-V_kJ_per_mol": -47.1, "centre": "Ti6", "centre's_charge": 1.52, "centre's_neighbours": [{"atoms": "Ti6–O5", "group": "O(Si), which leaves", "length_ang": 1.837, "bond_order": 0.87, "charge": -0.91, "hydrogen_bonds_accepted": 0}, {"atoms": "Ti6–O7", "group": "OH", "length_ang": 1.889, "bond_order": 0.77, "charge": -0.82, "hydrogen_bonds_accepted": 1, "angle_from_the_leaving_atom": 113}, {"atoms": "Ti6–O8", "group": "OH", "length_ang": 1.885, "bond_order": 0.8, "charge": -0.83, "hydrogen_bonds_accepted": 1, "angle_from_the_leaving_atom": 114}, {"atoms": "Ti6–O9", "group": "OH", "length_ang": 1.833, "bond_order": 0.98, "charge": -0.78, "hydrogen_bonds_accepted": 0, "angle_from_the_leaving_atom": 100}, {"atoms": "Ti6–O11", "group": "O(O)", "length_ang": 2.124, "bond_order": 0.37, "charge": -0.48, "hydrogen_bonds_accepted": 1, "angle_from_the_leaving_atom": 92}], "other_changing_bonds": [{"atoms": "O11–H22", "length_ang": 1.326, "bond_order": 0.32}, {"atoms": "O12–H22", "length_ang": 1.115, "bond_order": 0.52}]}, {"point": "intermediate 2", "what": "an intermediate with the bond whole, and a new group other than water on the metal", "molecules": "SiTiH₈O₉ + 3 H₂O", "free_energy_at_25_C_kJ_per_mol": {"ωB97M-V": -13.1, "PBE0-D3(BJ)": -14.0, "r²SCAN-D4": -30.9, "LC-ωPBE-D3(BJ)": -7.6, "ωB97M-V in C-PCM": -20.6}, "energy_without_thermal_terms_by_ωB97M-V_kJ_per_mol": -87.1, "centre": "Ti6", "centre's_charge": 1.49, "centre's_neighbours": [{"atoms": "Ti6–O5", "group": "O(Si), which leaves", "length_ang": 1.869, "bond_order": 0.78, "charge": -0.93, "hydrogen_bonds_accepted": 0}, {"atoms": "Ti6–O7", "group": "OH", "length_ang": 1.877, "bond_order": 0.83, "charge": -0.78, "hydrogen_bonds_accepted": 1, "angle_from_the_leaving_atom": 93}, {"atoms": "Ti6–O8", "group": "OH", "length_ang": 1.842, "bond_order": 0.95, "charge": -0.79, "hydrogen_bonds_accepted": 0, "angle_from_the_leaving_atom": 115}, {"atoms": "Ti6–O10", "group": "O(O)", "length_ang": 1.904, "bond_order": 0.72, "charge": -0.46, "hydrogen_bonds_accepted": 0, "angle_from_the_leaving_atom": 135}, {"atoms": "Ti6–O11", "group": "OH(O)", "length_ang": 2.126, "bond_order": 0.3, "charge": -0.4, "hydrogen_bonds_accepted": 0, "angle_from_the_leaving_atom": 93}, {"atoms": "Ti6–O14", "group": "OH₂", "length_ang": 2.218, "bond_order": 0.27, "charge": -0.74, "hydrogen_bonds_accepted": 0, "angle_from_the_leaving_atom": 85}]}, {"point": "saddle 3", "what": "Between the two ends of its descents, Ti6–O11 goes from 2.11 to 1.97 Å and H22 moves from O11 to O12.", "unstable_mode_per_cm": "406i", "that_mode_mostly_changes": ["O11–H22", "O12–H22"], "free_energy_at_25_C_kJ_per_mol": {"ωB97M-V": -2.4, "PBE0-D3(BJ)": -7.9, "r²SCAN-D4": -27.7, "LC-ωPBE-D3(BJ)": 0.1, "ωB97M-V in C-PCM": -3.9}, "energy_without_thermal_terms_by_ωB97M-V_kJ_per_mol": -68.8, "centre": "Ti6", "centre's_charge": 1.47, "centre's_neighbours": [{"atoms": "Ti6–O5", "group": "O(Si), which leaves", "length_ang": 1.893, "bond_order": 0.72, "charge": -0.95, "hydrogen_bonds_accepted": 0}, {"atoms": "Ti6–O7", "group": "OH", "length_ang": 1.878, "bond_order": 0.83, "charge": -0.78, "hydrogen_bonds_accepted": 1, "angle_from_the_leaving_atom": 93}, {"atoms": "Ti6–O8", "group": "OH", "length_ang": 1.856, "bond_order": 0.9, "charge": -0.82, "hydrogen_bonds_accepted": 0, "angle_from_the_leaving_atom": 115}, {"atoms": "Ti6–O10", "group": "O(O)", "length_ang": 1.886, "bond_order": 0.76, "charge": -0.47, "hydrogen_bonds_accepted": 0, "angle_from_the_leaving_atom": 138}, {"atoms": "Ti6–O11", "group": "O(O)", "length_ang": 2.001, "bond_order": 0.47, "charge": -0.45, "hydrogen_bonds_accepted": 1, "angle_from_the_leaving_atom": 95}, {"atoms": "Ti6–O14", "group": "OH₂", "length_ang": 2.323, "bond_order": 0.21, "charge": -0.72, "hydrogen_bonds_accepted": 0, "angle_from_the_leaving_atom": 82}], "other_changing_bonds": [{"atoms": "O11–H22", "length_ang": 1.27, "bond_order": 0.36}, {"atoms": "O12–H22", "length_ang": 1.155, "bond_order": 0.47}]}, {"point": "intermediate 3", "what": "an intermediate with the bond whole, and a new group other than water on the metal", "molecules": "SiTiH₈O₉ + 3 H₂O", "free_energy_at_25_C_kJ_per_mol": {"ωB97M-V": -38.6, "PBE0-D3(BJ)": -37.9, "r²SCAN-D4": -56.3, "LC-ωPBE-D3(BJ)": -32.8, "ωB97M-V in C-PCM": -45.4}, "energy_without_thermal_terms_by_ωB97M-V_kJ_per_mol": -118.9, "centre": "Ti6", "centre's_charge": 1.47, "centre's_neighbours": [{"atoms": "Ti6–O5", "group": "O(Si), which leaves", "length_ang": 1.857, "bond_order": 0.79, "charge": -0.93, "hydrogen_bonds_accepted": 0}, {"atoms": "Ti6–O7", "group": "OH", "length_ang": 1.863, "bond_order": 0.87, "charge": -0.83, "hydrogen_bonds_accepted": 0, "angle_from_the_leaving_atom": 132}, {"atoms": "Ti6–O8", "group": "OH₂", "length_ang": 2.164, "bond_order": 0.31, "charge": -0.71, "hydrogen_bonds_accepted": 0, "angle_from_the_leaving_atom": 83}, {"atoms": "Ti6–O9", "group": "OH₂", "length_ang": 2.149, "bond_order": 0.33, "charge": -0.71, "hydrogen_bonds_accepted": 0, "angle_from_the_leaving_atom": 84}, {"atoms": "Ti6–O10", "group": "O(O)", "length_ang": 1.861, "bond_order": 0.83, "charge": -0.45, "hydrogen_bonds_accepted": 0, "angle_from_the_leaving_atom": 111}, {"atoms": "Ti6–O11", "group": "O(O)", "length_ang": 1.885, "bond_order": 0.75, "charge": -0.44, "hydrogen_bonds_accepted": 1, "angle_from_the_leaving_atom": 112}]}, {"point": "saddle 4", "what": "Between the two ends of its descents, H22 moves from O14 to O5.", "unstable_mode_per_cm": "686i", "that_mode_mostly_changes": ["O5–H22", "O14–H22"], "free_energy_at_25_C_kJ_per_mol": {"ωB97M-V": 3.0, "PBE0-D3(BJ)": -1.1, "r²SCAN-D4": -23.5, "LC-ωPBE-D3(BJ)": 4.3, "ωB97M-V in C-PCM": 3.4}, "energy_without_thermal_terms_by_ωB97M-V_kJ_per_mol": -62.6, "centre": "Ti6", "centre's_charge": 1.46, "centre's_neighbours": [{"atoms": "Ti6–O5", "group": "OH(Si), which leaves", "length_ang": 2.114, "bond_order": 0.38, "charge": -0.92, "hydrogen_bonds_accepted": 0}, {"atoms": "Ti6–O7", "group": "OH₂", "length_ang": 2.199, "bond_order": 0.28, "charge": -0.7, "hydrogen_bonds_accepted": 0, "angle_from_the_leaving_atom": 152}, {"atoms": "Ti6–O8", "group": "OH", "length_ang": 1.918, "bond_order": 0.69, "charge": -0.82, "hydrogen_bonds_accepted": 2, "angle_from_the_leaving_atom": 83}, {"atoms": "Ti6–O9", "group": "OH", "length_ang": 1.856, "bond_order": 0.88, "charge": -0.83, "hydrogen_bonds_accepted": 0, "angle_from_the_leaving_atom": 87}, {"atoms": "Ti6–O10", "group": "O(O)", "length_ang": 1.866, "bond_order": 0.84, "charge": -0.44, "hydrogen_bonds_accepted": 0, "angle_from_the_leaving_atom": 128}, {"atoms": "Ti6–O11", "group": "O(O)", "length_ang": 1.867, "bond_order": 0.81, "charge": -0.44, "hydrogen_bonds_accepted": 1, "angle_from_the_leaving_atom": 83}], "other_changing_bonds": [{"atoms": "O5–H22", "length_ang": 1.21, "bond_order": 0.41}, {"atoms": "O14–H22", "length_ang": 1.213, "bond_order": 0.42}]}, {"point": "intermediate 4", "what": "an intermediate with the bond whole, and a new group other than water on the metal", "molecules": "SiTiH₈O₉ + 3 H₂O", "free_energy_at_25_C_kJ_per_mol": {"ωB97M-V": -9.2, "PBE0-D3(BJ)": -12.0, "r²SCAN-D4": -31.4, "LC-ωPBE-D3(BJ)": -6.9, "ωB97M-V in C-PCM": -13.2}, "energy_without_thermal_terms_by_ωB97M-V_kJ_per_mol": -86.0, "centre": "Ti6", "centre's_charge": 1.48, "centre's_neighbours": [{"atoms": "Ti6–O5", "group": "OH(Si), which leaves", "length_ang": 2.21, "bond_order": 0.27, "charge": -0.86, "hydrogen_bonds_accepted": 0}, {"atoms": "Ti6–O7", "group": "OH₂", "length_ang": 2.134, "bond_order": 0.34, "charge": -0.71, "hydrogen_bonds_accepted": 0, "angle_from_the_leaving_atom": 149}, {"atoms": "Ti6–O8", "group": "OH", "length_ang": 1.908, "bond_order": 0.71, "charge": -0.81, "hydrogen_bonds_accepted": 2, "angle_from_the_leaving_atom": 82}, {"atoms": "Ti6–O9", "group": "OH", "length_ang": 1.88, "bond_order": 0.79, "charge": -0.81, "hydrogen_bonds_accepted": 1, "angle_from_the_leaving_atom": 83}, {"atoms": "Ti6–O10", "group": "O(O)", "length_ang": 1.85, "bond_order": 0.89, "charge": -0.42, "hydrogen_bonds_accepted": 0, "angle_from_the_leaving_atom": 129}, {"atoms": "Ti6–O11", "group": "O(O)", "length_ang": 1.855, "bond_order": 0.86, "charge": -0.43, "hydrogen_bonds_accepted": 0, "angle_from_the_leaving_atom": 83}]}, {"point": "saddle 5", "what": "Between the two ends of its descents, Ti6–O5 breaks.", "unstable_mode_per_cm": "52i", "that_mode_mostly_changes": ["O5–Ti6"], "free_energy_at_25_C_kJ_per_mol": {"ωB97M-V": -0.6, "PBE0-D3(BJ)": 4.5, "r²SCAN-D4": -18.8, "LC-ωPBE-D3(BJ)": 5.5, "ωB97M-V in C-PCM": -7.4}, "energy_without_thermal_terms_by_ωB97M-V_kJ_per_mol": -78.9, "centre": "Ti6", "centre's_charge": 1.46, "centre's_neighbours": [{"atoms": "Ti6–O5", "group": "OH(Si), which leaves", "length_ang": 2.593, "bond_order": 0.13, "charge": -0.89, "hydrogen_bonds_accepted": 0}, {"atoms": "Ti6–O7", "group": "OH₂", "length_ang": 2.164, "bond_order": 0.31, "charge": -0.69, "hydrogen_bonds_accepted": 0, "angle_from_the_leaving_atom": 69}, {"atoms": "Ti6–O8", "group": "OH", "length_ang": 1.919, "bond_order": 0.71, "charge": -0.83, "hydrogen_bonds_accepted": 1, "angle_from_the_leaving_atom": 76}, {"atoms": "Ti6–O9", "group": "OH", "length_ang": 1.929, "bond_order": 0.69, "charge": -0.83, "hydrogen_bonds_accepted": 1, "angle_from_the_leaving_atom": 78}, {"atoms": "Ti6–O10", "group": "O(O)", "length_ang": 1.857, "bond_order": 0.86, "charge": -0.43, "hydrogen_bonds_accepted": 0, "angle_from_the_leaving_atom": 151}, {"atoms": "Ti6–O11", "group": "O(O)", "length_ang": 1.857, "bond_order": 0.86, "charge": -0.42, "hydrogen_bonds_accepted": 0, "angle_from_the_leaving_atom": 163}, {"atoms": "Ti6–O12", "group": "OH₂", "length_ang": 2.145, "bond_order": 0.32, "charge": -0.71, "hydrogen_bonds_accepted": 0, "angle_from_the_leaving_atom": 80}]}, {"point": "the products' complex", "molecules": "TiH₆O₆ + SiH₄O₄ + 2 H₂O", "free_energy_at_25_C_kJ_per_mol": {"ωB97M-V": -10.9, "PBE0-D3(BJ)": -11.7, "r²SCAN-D4": -31.5, "LC-ωPBE-D3(BJ)": -7.3, "ωB97M-V in C-PCM": -13.1}, "energy_without_thermal_terms_by_ωB97M-V_kJ_per_mol": -92.5, "centre": "Ti6", "centre's_charge": 1.48, "centre's_neighbours": [{"atoms": "Ti6–O5", "group": "OH(Si), which leaves", "length_ang": 3.916, "bond_order": 0, "charge": -0.94, "hydrogen_bonds_accepted": 0}, {"atoms": "Ti6–O7", "group": "OH₂", "length_ang": 2.185, "bond_order": 0.31, "charge": -0.72, "hydrogen_bonds_accepted": 0}, {"atoms": "Ti6–O8", "group": "OH", "length_ang": 1.886, "bond_order": 0.78, "charge": -0.82, "hydrogen_bonds_accepted": 1}, {"atoms": "Ti6–O9", "group": "OH", "length_ang": 1.905, "bond_order": 0.73, "charge": -0.8, "hydrogen_bonds_accepted": 2}, {"atoms": "Ti6–O10", "group": "O(O)", "length_ang": 1.865, "bond_order": 0.84, "charge": -0.44, "hydrogen_bonds_accepted": 0}, {"atoms": "Ti6–O11", "group": "O(O)", "length_ang": 1.85, "bond_order": 0.89, "charge": -0.42, "hydrogen_bonds_accepted": 0}, {"atoms": "Ti6–O13", "group": "OH₂", "length_ang": 2.138, "bond_order": 0.34, "charge": -0.71, "hydrogen_bonds_accepted": 0}]}], "barrier": {"at_25_C_kJ_per_mol": {"ωB97M-V": 41.6, "PBE0-D3(BJ)": 42.4, "r²SCAN-D4": 37.5, "LC-ωPBE-D3(BJ)": 38.3, "ωB97M-V in C-PCM": 48.8}, "range_over_the_methods_kJ_per_mol": 11.3, "that_range_as_percent_of_ωB97M-V's_barrier": 27, "by_ωB97M-V_it_runs": "from intermediate 3 to saddle 4", "its_parts_by_ωB97M-V_kJ_per_mol": {"energy_in_a_vacuum": 63.2, "the_continuum": -7.0, "zero_point_energy": -13.9, "thermal_enthalpy": -0.5, "minus_T_times_entropy": -0.2}, "the_same_rise_by_the_structures'_B3LYP-D4_kJ_per_mol": 45.5}, "rates": [{"celsius": 25, "barrier_by_ωB97M-V_kJ_per_mol": 41.6, "log10_of_the_rate_per_second_with_1_mol_per_L_of_etchant": {"ωB97M-V": 5.5, "PBE0-D3(BJ)": 5.4, "r²SCAN-D4": 6.2, "LC-ωPBE-D3(BJ)": 6.1, "ωB97M-V in C-PCM": 4.2}}, {"celsius": 80, "barrier_by_ωB97M-V_kJ_per_mol": 41.8, "log10_of_the_rate_per_second_with_1_mol_per_L_of_etchant": {"ωB97M-V": 6.7, "PBE0-D3(BJ)": 6.5, "r²SCAN-D4": 7.2, "LC-ωPBE-D3(BJ)": 6.4, "ωB97M-V in C-PCM": 5.6}}], "net_reaction": {"about": "That bond's reaction with the neutral reagent, between separate molecules in the continuum with no explicit water, each at 1 mol/L but for water, which is pure. Against eight measured equilibria, ωB97M-V's net reactions are 28 kJ/mol (109%) too favourable for the four in which HF replaces a borate's OH, and 6 (47%) off on average for the rest.", "smiles": "OO + O[Si](O)(O)[O][Ti]([OH])([OH])[OH] >> O[O][Ti]([OH])([OH])[OH] + O[Si](O)(O)O", "free_energy_at_25_C_kJ_per_mol": {"ωB97M-V": 2.3, "PBE0-D3(BJ)": 5.3, "r²SCAN-D4": -6.1, "LC-ωPBE-D3(BJ)": 7.5, "CCSD(T)": 1.7, "ωB97M-V in C-PCM": 1.0}, "energy_without_thermal_terms_by_ωB97M-V_kJ_per_mol": 11.4}, "other_saddles_or_held_points": {"about": "These are the structures' own B3LYP-D4 energies, with no thermal terms, above the reactants' complex. None is on the paths above.", "list": [{"between": ["the products' complex", "an intermediate with the bond whole, and a new group other than water on the metal"], "is_a_saddle": true, "energy_kJ_per_mol": 30.6, "changing_bonds_ang": ["O–Ti 2.83"]}, {"between": ["intermediate 4", "intermediate 2"], "is_a_saddle": true, "energy_kJ_per_mol": 39.8, "changing_bonds_ang": ["O–H 1.36", "O–H 1.46", "O–H 1.10", "O–H 1.06"]}, {"between": ["the products' complex", "an intermediate with the bond whole, and a new group other than water on the metal"], "is_a_saddle": true, "energy_kJ_per_mol": 44.3, "changing_bonds_ang": ["O–Ti 3.06"]}, {"between": ["the products' complex", "intermediate 3"], "is_a_saddle": true, "energy_kJ_per_mol": 44.7, "changing_bonds_ang": ["O–Ti 2.94"]}, {"between": ["the reactants' complex", "an intermediate with the bond whole, and a new group other than water on the metal"], "is_a_saddle": true, "energy_kJ_per_mol": 48.6, "changing_bonds_ang": ["Ti–O 3.10"]}, {"between": ["intermediate 1", "an intermediate with the bond whole, and a new group other than water on the metal"], "is_a_saddle": true, "energy_kJ_per_mol": 57.3, "changing_bonds_ang": ["O–H 1.30", "O–H 1.75", "O–H 1.13"]}, {"between": ["intermediate 1", "an intermediate with the bond whole, and a new group other than water on the metal"], "is_a_saddle": true, "energy_kJ_per_mol": 70.0, "changing_bonds_ang": ["O–H 1.53", "O–H 1.47", "O–H 1.06", "O–H 1.04"]}]}, "starts_in_the_search": 31021, "series": ["M(OH)₃–OSi(OH)₃, in which what changes is the element M", "Ti(OH)₃–OSi(OH)₃ with each etchant"], "structures_ang": {"the separate cluster": ["O 0.521 -0.227 -2.953", "Si -0.075 0.520 -1.628", "O 0.066 2.094 -2.047", "O -1.636 0.092 -1.358", "O 0.772 0.167 -0.277", "Ti 0.505 -0.461 1.419", "O 1.384 -2.027 1.698", "O -1.304 -0.715 1.428", "O 1.057 0.700 2.686", "H 0.491 -1.194 -2.992", "H -0.253 2.767 -1.428", "H -1.828 -0.224 -0.451", "H 1.195 -2.852 1.221", "H -1.922 -0.311 2.059", "H 1.029 1.670 2.623"], "the reactants' complex": ["O 0.838 2.206 1.741", "Si 0.767 0.607 2.055", "O 1.262 0.508 3.610", "O 1.765 -0.203 1.032", "O -0.745 0.022 1.871", "Ti -2.052 -0.496 0.710", "O -1.913 -2.301 0.422", "O -3.666 -0.054 1.407", "O -1.710 0.329 -0.860", "O 2.560 0.174 -2.242", "O 2.343 1.190 -1.245", "O 0.877 -2.414 -0.144", "O -0.061 2.444 -0.873", "O 0.141 -1.004 -2.432", "H 0.501 2.475 0.855", "H 1.366 -0.367 4.013", "H 1.438 -1.067 0.634", "H -2.453 -2.968 0.878", "H -4.364 0.456 0.963", "H -1.198 1.187 -0.904", "H 1.650 -0.211 -2.375", "H 2.248 0.673 -0.400", "H 0.714 -2.056 -1.045", "H -0.030 -2.585 0.184", "H 0.775 2.070 -1.244", "H -0.239 3.261 -1.363", "H -0.605 -0.553 -1.972", "H -0.208 -1.322 -3.278"], "saddle 1": ["O -3.035 -1.910 0.558", "Si -1.622 -1.087 0.490", "O -1.932 0.354 -0.225", "O -1.035 -0.927 2.000", "O -0.543 -1.839 -0.478", "Ti 0.997 -1.918 -1.431", "O 2.198 -0.691 -0.709", "O 0.811 -1.803 -3.240", "O 1.730 -3.549 -1.203", "O 0.050 0.708 -2.012", "O 1.054 1.582 -1.466", "O 0.474 2.714 1.014", "O 1.388 0.209 1.888", "O -2.239 2.534 1.227", "H -3.052 -2.777 0.990", "H -0.685 0.732 -1.339", "H -0.121 -0.526 2.054", "H 3.152 -0.868 -0.672", "H 0.455 -0.984 -3.624", "H 1.682 -4.084 -0.393", "H -1.267 2.716 1.259", "H 1.700 0.908 -1.120", "H 0.966 3.542 1.128", "H 0.627 2.437 0.081", "H 1.147 1.142 1.698", "H 1.732 -0.127 1.033", "H -2.499 2.358 2.144", "H -2.133 1.153 0.346"], "intermediate 1": ["O -2.987 -1.308 1.057", "Si -1.900 -0.109 0.883", "O -2.758 1.273 0.683", "O -0.944 -0.055 2.212", "O -0.961 -0.359 -0.435", "Ti 0.617 -0.834 -1.185", "O 2.176 -0.104 -0.428", "O 0.673 -1.149 -2.987", "O 0.729 -2.552 -0.542", "O 0.529 1.398 -1.850", "O 1.829 1.986 -2.018", "O -1.582 -3.595 0.619", "O 1.265 1.462 1.677", "O -0.478 2.849 0.111", "H -2.585 -2.210 0.949", "H -2.180 2.042 0.490", "H -0.116 0.480 2.142", "H 2.915 -0.678 -0.172", "H 0.458 -0.455 -3.630", "H 1.436 -3.172 -0.787", "H 0.104 1.978 -1.142", "H 2.361 1.398 -1.424", "H -1.326 -4.051 1.435", "H -0.733 -3.282 0.225", "H 1.935 1.727 2.325", "H 1.731 0.928 0.989", "H -0.395 3.810 0.014", "H 0.188 2.580 0.789"], "saddle 2": ["O 0.585 -1.831 1.210", "Si -0.979 -1.608 0.740", "O -1.931 -2.647 1.573", "O -1.221 -2.036 -0.814", "O -1.370 -0.047 0.987", "Ti -0.865 1.706 0.770", "O -0.800 2.252 -1.038", "O 0.131 2.406 2.209", "O -2.434 2.550 1.201", "O 1.842 0.586 1.348", "O 1.110 1.144 0.231", "O 1.781 -0.124 -1.743", "O 2.226 -2.552 -0.893", "O -0.706 0.010 -2.564", "H 1.100 -1.003 1.388", "H -1.808 -2.715 2.531", "H -1.080 -1.342 -1.503", "H -1.498 2.862 -1.325", "H -0.349 2.701 2.998", "H -2.600 3.490 1.371", "H 1.519 1.179 2.070", "H 1.508 0.448 -0.825", "H 0.912 -0.166 -2.241", "H 2.004 -1.072 -1.457", "H 3.135 -2.709 -0.595", "H 1.689 -2.470 -0.070", "H -1.056 0.110 -3.462", "H -0.843 0.878 -2.097"], "intermediate 2": ["O -0.235 -2.185 0.849", "Si -0.119 -0.847 1.818", "O 1.391 -0.693 2.416", "O -1.155 -1.233 3.025", "O -0.574 0.494 1.037", "Ti -0.608 1.459 -0.563", "O 1.045 2.281 -0.228", "O -1.610 3.004 -0.536", "O 2.951 0.669 0.694", "O -0.241 1.060 -2.388", "O -0.023 -0.220 -1.730", "O 2.513 -0.660 -1.645", "O -2.568 -2.153 -0.641", "O -2.589 0.506 -0.860", "H 0.488 -2.353 0.225", "H 3.773 1.117 0.946", "H -1.407 -0.541 3.654", "H 1.393 2.889 -0.901", "H -2.572 3.007 -0.661", "H 2.043 -0.188 1.863", "H 2.316 1.378 0.396", "H 0.993 -0.368 -1.724", "H 2.813 -0.266 -0.788", "H 2.686 -1.611 -1.572", "H -3.295 -2.503 -0.103", "H -1.757 -2.284 -0.097", "H -2.618 -0.491 -0.796", "H -3.034 0.736 -1.691"], "saddle 3": ["O -0.714 -2.045 0.983", "Si -0.466 -0.648 1.835", "O 1.119 -0.622 2.225", "O -1.340 -0.834 3.215", "O -0.918 0.658 1.007", "Ti -0.945 1.493 -0.691", "O 0.693 2.367 -0.408", "O -2.011 3.009 -0.792", "O 2.614 0.732 0.402", "O -0.724 1.018 -2.503", "O -0.419 -0.158 -1.691", "O 1.902 -0.836 -1.604", "O 1.348 -3.143 -0.484", "O -2.985 0.391 -0.822", "H -1.567 -2.167 0.539", "H 3.476 1.142 0.567", "H -1.348 -0.105 3.853", "H 0.985 3.001 -1.082", "H -2.902 3.024 -1.174", "H 1.733 -0.146 1.613", "H 1.983 1.461 0.140", "H 0.818 -0.445 -1.696", "H 2.320 -0.277 -0.885", "H 1.790 -1.756 -1.200", "H 0.610 -2.829 0.091", "H 2.021 -3.484 0.124", "H -3.560 0.692 -1.545", "H -3.513 0.507 -0.016"], "intermediate 3": ["O 1.657 1.483 2.239", "Si 0.282 0.807 1.632", "O -0.993 1.703 2.146", "O 0.300 -0.698 2.274", "O 0.297 0.751 0.018", "Ti 0.208 -0.093 -1.633", "O 0.239 0.561 -3.376", "O -1.785 0.747 -1.667", "O 2.321 0.296 -1.678", "O 0.739 -1.872 -1.506", "O -0.705 -1.740 -1.537", "O -2.983 0.374 0.709", "O -1.701 -2.028 0.975", "O 3.665 0.325 0.620", "H 1.759 2.446 2.200", "H -1.844 1.424 1.739", "H -0.376 -1.314 1.901", "H 1.074 0.630 -3.863", "H 2.845 -0.203 -2.325", "H 2.819 0.251 -0.809", "H -1.358 -2.058 0.045", "H -2.354 0.440 -2.391", "H -3.947 0.428 0.788", "H -2.739 -0.566 0.888", "H -2.040 -2.914 1.173", "H -2.304 0.623 -0.825", "H 3.847 -0.556 0.982", "H 3.075 0.753 1.279"], "saddle 4": ["O -2.584 -0.226 1.767", "Si -1.124 -0.919 1.467", "O -0.646 -1.589 2.883", "O -1.380 -2.012 0.277", "O -0.018 0.160 0.921", "Ti 1.901 -0.395 0.230", "O 3.442 -0.507 -1.335", "O 0.895 -1.367 -1.082", "O 2.298 1.419 0.194", "O 3.188 -1.430 1.097", "O 1.999 -1.232 1.896", "O -3.460 1.711 -0.083", "O -0.253 0.500 -2.728", "O -0.840 1.895 -0.556", "H -2.734 0.160 2.644", "H 0.288 -1.858 2.933", "H -0.649 -1.980 -0.389", "H 4.326 -0.231 -1.044", "H 1.400 -1.985 -1.633", "H 3.245 0.035 -2.118", "H -0.683 1.468 -1.451", "H -0.434 1.051 0.215", "H -3.325 1.031 0.613", "H -3.873 2.462 0.370", "H -1.029 0.122 -3.170", "H 0.137 -0.243 -2.200", "H 1.745 2.018 0.719", "H -1.833 1.942 -0.438"], "intermediate 4": ["O -3.519 -1.852 -0.305", "Si -2.075 -1.376 0.289", "O -2.445 -0.176 1.319", "O -1.287 -2.641 0.941", "O -1.070 -0.792 -0.909", "Ti 1.112 -0.446 -0.965", "O 2.852 0.362 -0.029", "O 0.539 1.374 -0.927", "O 1.117 -1.728 0.410", "O 2.311 -0.821 -2.322", "O 0.959 -1.224 -2.641", "O -0.505 1.689 1.553", "O 2.110 1.212 2.362", "O -1.849 1.320 -2.233", "H -3.560 -2.668 -0.826", "H -1.762 0.530 1.471", "H -0.302 -2.507 0.881", "H 3.618 -0.231 0.025", "H 1.233 2.045 -1.027", "H 2.649 0.668 0.908", "H -0.968 1.637 -1.924", "H -1.481 -0.084 -1.500", "H -0.180 1.695 0.614", "H -0.839 2.583 1.726", "H 2.142 0.514 3.035", "H 1.150 1.384 2.211", "H 1.832 -1.737 1.064", "H -1.782 1.269 -3.199"], "saddle 5": ["O -0.954 -2.559 -0.945", "Si 0.434 -1.809 -1.323", "O 0.809 -2.063 -2.899", "O 1.752 -2.360 -0.536", "O 0.191 -0.210 -0.962", "Ti -1.499 0.884 0.673", "O -1.929 1.452 -1.370", "O -0.021 2.107 0.667", "O -2.379 -0.783 0.262", "O -2.948 1.999 0.996", "O -2.389 1.434 2.207", "O -0.368 -0.314 2.047", "O 2.249 -0.667 1.542", "O 2.288 1.350 -0.265", "H -1.595 -1.957 -0.445", "H 0.095 -2.001 -3.550", "H 2.003 -1.885 0.292", "H -1.938 2.407 -1.551", "H 2.824 1.990 -0.754", "H -3.229 -0.685 -0.195", "H 2.522 0.110 0.999", "H 0.010 2.686 1.445", "H -0.731 -1.198 2.217", "H 0.611 -0.432 1.899", "H 2.894 -0.754 2.260", "H 1.502 1.840 0.116", "H -1.214 1.074 -1.915", "H 1.010 0.343 -0.913"], "the products' complex": ["O -2.472 -1.088 0.551", "Si -2.190 0.511 0.866", "O -3.482 1.296 1.467", "O -1.041 0.632 2.027", "O -1.735 1.162 -0.552", "Ti 1.595 -0.873 -0.225", "O -0.151 -2.125 -0.622", "O 1.002 -1.082 1.553", "O 0.701 0.306 -1.425", "O 2.417 -2.328 -1.051", "O 3.343 -1.288 -0.667", "O -0.588 -1.363 -3.205", "O 2.580 0.861 0.547", "O 0.923 2.603 1.656", "H -2.797 -1.655 1.269", "H -4.256 1.448 0.904", "H -0.300 -0.032 1.952", "H -0.371 -2.090 -1.587", "H 1.642 -0.854 2.247", "H -0.984 -1.860 -0.168", "H 0.614 3.283 1.037", "H -0.864 0.868 -0.930", "H -0.003 -1.736 -3.882", "H -0.080 -0.620 -2.805", "H 1.976 1.567 0.929", "H 3.199 1.306 -0.053", "H 1.183 1.116 -1.658", "H 0.138 2.035 1.825"]}, "run_times": ["search by a learned potential (OrbMol-v2) plus a model of solvation, 3 runs (28 atoms): 610 to 724 s each on 32 vCPUs (AMD EPYC, Intel Xeon).", "convergence of saddles, with the descents to their ends, by B3LYP-D4 in C-PCM water, in PySCF, 27 runs (28 atoms): 373 to 2,035 s each on 16 vCPUs (AMD EPYC, Intel Xeon).", "relaxation of the lowest candidates by B3LYP-D4 in C-PCM water, in PySCF, 22 runs (28 atoms): 118 to 844 s each on 16 vCPUs (AMD EPYC, Intel Xeon).", "search by a learned potential (OrbMol-v2) plus a model of solvation, 5 runs (13 to 28 atoms): 121 to 3,467 s each on 16 vCPUs (AMD EPYC).", "vibrations by B3LYP-D4 in C-PCM water, in PySCF, 17 runs (28 atoms): 688 to 1,922 s each on 32 vCPUs (AMD EPYC, Intel Xeon).", "def2-TZVPD single points in PySCF, in four functionals in SMD water, and in ωB97M-V also in C-PCM and a vacuum, 30 runs (28 atoms): 616 to 1,636 s each on 8 vCPUs (AMD EPYC, Intel Xeon).", "relaxation of the lowest candidates by B3LYP-D4 in C-PCM water, in PySCF (15 atoms): 236 s on 8 vCPUs (AMD EPYC).", "vibrations by B3LYP-D4 in C-PCM water, in PySCF (15 atoms): 231 s on 16 vCPUs (AMD EPYC).", "relaxation of the lowest candidates by B3LYP-D4 in C-PCM water, in PySCF, 4 runs (4 to 13 atoms): 19 to 130 s each on 4 vCPUs (AMD EPYC).", "vibrations by B3LYP-D4 in C-PCM water, in PySCF, 4 runs (4 to 13 atoms): 13 to 189 s each on 4 vCPUs (AMD EPYC, Intel Xeon).", "search by a learned potential (OrbMol-v2) plus a model of solvation, 3 runs (4 to 10 atoms): 60 to 208 s each on 4 vCPUs (AMD EPYC).", "def2-TZVPD single points in PySCF, in four functionals in SMD water, and in ωB97M-V also in C-PCM and a vacuum, 5 runs (4 to 15 atoms): 22 to 328 s each on 4 vCPUs (AMD EPYC, Intel Xeon)."]}